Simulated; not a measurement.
{"formula": "Eu2MnSi2O7", "space_group": "P-42_1m", "property": "refractive index and optical absorption", "method": {"name": "r²SCAN+U by independent particles, moved to HSE06's gap, without excitons, local fields, phonons or spin–orbit coupling", "program": "dft"}, "notes": ["HSE06 can hold up moments and open a false gap in a compound that is really a metal, as many with one d electron or a mixed valence are.", "The remaining notes are on the crystal's structure and ground state.", "r²SCAN can make the volume of a compound of divalent Eu 5% too small.", "r²SCAN puts europium's filled 4f states too high, so the real gap may be much wider than r²SCAN's.", "r²SCAN+U can choose the wrong magnetic order, or give one to a crystal that really has none."], "caution": "Some of these results are doubtful; see the notes after them.", "values": {"refractive_index_at_589_nm": null, "onset_of_direct_absorption_at_1_per_μm_eV": null}, "structure": {"cell": {"a": 8.128, "c": 5.141}, "sites": [["Eu", "4e", 0.1656, 0.6656, 0.4934], ["Mn", "2a", 0, 0, 0], ["Si", "4e", 0.3628, 0.8628, 0.0611], ["O", "2c", 0, 0.5, 0.8363], ["O", "4e", 0.3589, 0.8589, 0.7495], ["O", "8f", 0.0784, 0.1958, 0.79]], "relaxed_in": "r²SCAN+U (U = 1.7 eV on Mn)", "starting_structure": "a measured one from the Crystallography Open Database"}, "ground_state": {"method": "r²SCAN+U", "program": "dft", "energy_above_hull_meV_per_atom": 0, "magnetic_order": "ferrimagnetic"}, "notes_on_the_results": {"notes": ["The unshifted direct gap is under 0.15 eV. The dipoles grow as one over that gap, and a shift doesn't shrink them, so the absorption near the edge can be far too high. So none of the figures in these notes is given as a value.", "Optical spectrum by independent particles, in the DFT code with r²SCAN+U, without excitons, local fields, phonons or spin–orbit coupling. Every transition is moved up by 2.04 eV, which makes the least direct gap 2.15 eV, as in HSE06. That is also its band gap, to within 0.02 eV.", "The transition across r²SCAN+U's least direct gap, at Γ, is weak: its Kane energy 2|p|²/m is 0.01 eV, as a mean over polarisations (0.02 across c and 0.00 along c). That is summed over the 13 transitions within about 0.03 eV of the lowest. No transition at that point up to 3.0 eV higher has a mean Kane energy of 1 eV.", "Averaged over polarisations, absorption reaches 1 per μm (10⁴ cm⁻¹) at 2.18 eV, which is 0.05 eV above the band gap of 2.14 eV, and 10 per μm at 3.84 eV. At 589 nm (2.10 eV) there is none.", "The polarisations' onsets lie close together: their spread, from where one reaches 1 per μm to where all do, is 0.08 eV.", "Up to 9 eV, the mean ε₂ has peaks of 0.49 at 2.4 eV, 1.4 at 4.2 eV, 0.57 at 6.4 eV and 0.52 at 7.5 eV.", "With the ions held, the mean permittivity is 3.14 in the static limit, for a long-wave index of 1.77 and a birefringence of 0.004. At 589 nm the mean refractive index is 1.89 (1.90 across c and 1.87 along c), with a birefringence of 0.031. The mean index doesn't rise from 656 nm to 486, where it is 1.84 and 1.79, so it has no Abbe number.", "Sunlight (AM1.5G) offers 11.7 mA/cm² above the band gap of 2.14 eV, of which a film 500 nm thick on a mirror, with no reflection at its front, absorbs 10.1. With only the radiative loss of a perfect absorber with that gap, the film's efficiency would be 17.0%.", "The shift exceeds the gap that it corrects, so the strength of the absorption near the edge is uncertain. In a magnet one shift for all transitions is crude, and those within an ion's own shell, which colour many such crystals, are missing. r²SCAN+U misplaces the f levels of Eu, so the transitions from or to them are unreliable.", "The remaining notes are on the crystal's structure and ground state.", "The lowest calculated mixture of competing phases rests on the fitted energy of Mn, with which that metal's compounds are usually off by 0.1 eV for each of its atoms, and seldom by over 0.3. Alloys and other metal-rich compounds of Mn are left out in r²SCAN+U, and one of them might lower the mixture.", "Going by its formulas, the lowest mixture of competing phases holds more trivalent Eu than the crystal does. r²SCAN binds that ion too weakly, and so puts the crystal too low against that mixture."], "on_the_method": {"known_error": "Our tests don't cover a spectrum that fails its checks."}}, "run_times": {"this_property": ["HSE06 single point with band energies (24 atoms, 36 k-points, bands at 4 k-points, spin-polarised): 91 s on 16 vCPUs (AMD EPYC).", "r²SCAN+U single point with independent-particle optics, 2 runs (24 atoms, 128 k-points, spin-polarised): 84 s (1 k-point for the optics, 86 empty bands) and 15 min (131 empty bands) on 16 vCPUs (AMD EPYC).", "Together these used 4.7 vCPU-hours."]}}